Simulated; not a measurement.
{"formula": "Y2Zn2Sn", "space_group": "Cmmm", "property": "optical response and colour of a metal", "method": {"name": "r²SCAN", "program": "dft", "known_error": "In our tests on 21 metals, its reflectance near 633 nm missed the measured one by 4 percentage points in the median, but by 19 to 28 in copper, TiN and AuAl₂, and in an earlier test by 38 in VN."}, "notes": ["The spectrum is that of independent particles, without local fields or spin–orbit coupling. The free electrons' damping isn't calculated, but taken as 0.1 eV. The transitions between bands are smeared by 0.1 eV, and their lifetimes, which would smooth peaks and dips, are left out.", "A reflectance is a flat surface's at normal incidence, and the colour is that of its mirror reflection in daylight. They and ε are means over polarisations. The film is free-standing and has that mean ε, and the sunlight is AM1.5G. The sphere is far smaller than the wavelength, and a value for a range is a mean over photon energy. The dip is the lowest clear local minimum from 390 to 750 nm, and its place is only rough.", "The lowest plasmon is taken as the first energy at which ε₁ rises through zero with an ε₂ under 2, or under 5 if that zero is sharp. The strongest peak of energy loss can lie far higher. Over 8 eV ε₁ often grazes zero, so the plasmon can be many eV wide, and another zero could have counted. Its energy hasn't been tested against measurement."], "structure": {"cell": {"a": 4.403, "b": 13.856, "c": 3.661}, "sites": [["Y", "4i", 0, 0.126, 0], ["Zn", "4j", 0, 0.2956, 0.5], ["Sn", "2c", 0.5, 0, 0.5]], "relaxed_in": "r²SCAN", "starting_structure": "a calculated one from the Alexandria database"}, "values": {"unscreened_plasma_energy_of_free_electrons_eV": 4.23, "least_unscreened_plasma_energy_over_polarisations_eV": 3.25, "polarisation_of_plasmon_and_onset": "along c", "lowest_plasmon_eV": 13.64, "interband_onset_eV": null, "reflectance_percent": {"450 nm": 48, "550 nm": 50, "633 nm": 53, "650 nm": 53}, "permittivity_at_633_nm": {"ε1": -0.33, "ε2": 20}, "dip_in_reflectance": {"wavelength_nm": 460, "reflectance_percent": 47}, "interband_ε2": {"0.5 eV": 45, "0.75 eV": 23, "1 eV": 15, "1.25 eV": 22, "1.5 eV": 19, "2 eV": 19, "3 eV": 15, "5 eV": 7.2}, "plasmonic_quality_−ε1/ε2_at_633_nm": 0.02, "colour_CIELAB": {"L*": 76, "a*": 2, "b*": 3, "C*": 4}, "sunlight_absorbed_by_an_opaque_piece_percent": 45, "daylight_through_a_10_nm_film_percent": 28, "width_of_hyperbolic_range_eV": 0.0, "absorption_of_a_small_sphere_in_water_um2_per_um3": {"400 to 700 nm": 16, "700 to 1350 nm": 6.7}, "mean_interband_ε2_from_800_to_2500_nm": 22}, "ground_state": {"method": "r²SCAN", "program": "dft", "energy_above_hull_meV_per_atom": 59, "magnetic_order": "none"}, "notes_on_the_results": {"notes": ["The free electrons' plasma energy is 4.23 eV (3.2 along a, 3.9 along b and 5.3 along c). The plasmon is given for light polarised along c, where the crystal conducts best. That polarisation's ε₁ first rises through zero at 1.65 eV, but with an ε₂ of 15 that is too damped to count as a plasmon. The lowest zero that is sharp, or has little loss, is the plasmon at 13.64 eV.", "Up to 8 eV, the mean ε₂ of the transitions between bands has a local peak of 22 at 1.3 eV. For light polarised along c, the ε₂ of the transitions between bands is already over 1 at 0.3 eV, the lowest energy that is looked at, so no onset is given. A clear window, in which it stays under 1 just above the plasmon, is looked for only where the plasmon lies under 5 eV.", "At 633 nm, by axis, ε is 4.4 + 15i along a, −4.7 + 26i along b and −0.73 + 21i along c. Depending on the polarisation, it reflects 44% along a, 61% along b and 55% along c, a contrast of 17 points.", "The absorption of a small sphere of it in water has no strong, clear peak between 0.5 and 5 eV, but rises to 74 μm² per μm³ by 5 eV. The sphere's plasmon needs ε₁ near −3.5 and a small ε₂.", "From 1.86 eV to 4.02 eV, ε₁ is negative for one polarisation and positive for another, and that is the widest of several such stretches. But to count as hyperbolic it has to be larger in size than ε₂ in both, and no such range is 0.05 eV wide. Within that stretch it comes nearest at 2.44 eV, where ε is 5.3 + 13i along a, 3.0 + 16i along b and −4.6 + 13i along c."]}, "run_times": {"this_property": ["r²SCAN single point with independent-particle optics (5 atoms, 576 k-points, 288-point k-mesh for the optics, 74 bands, k·p interpolation between the k-points): 54 s on 4 vCPUs (AMD EPYC)."]}}